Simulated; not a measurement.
{"formula": "NiGeO3", "space_group": "R-3", "property": "electric field gradients and quadrupole couplings", "method": {"name": "r²SCAN+U (U = 2.4 eV on Ni)", "program": "our DFT code", "known_error": "In our tests on 74 crystals, none a known magnet or with a U, 83 quadrupole couplings lay typically 10% from the measured ones, but small ones can be far off, and in four salts with nearly degenerate d orbitals Fe's Mössbauer splittings were mostly 1.6 to 3 times too large."}, "notes": ["The gradients are for atoms at rest. Vzz is the tensor's principal value of largest size. A coupling is the size of eQVzz/h, for the isotope's tabulated quadrupole moment Q (Stone, IAEA, INDC(NDS)-0833, 2021).", "The gradient at Ni is less sure than the known error says. In our repeats of gradients over 0.3 × 10²¹ V/m² that passed our other checks, our DFT code's and VASP's sizes differed by over a quarter at 17 of 48 sites of Ni and 12 of 44 of Ir, against 4% of all others.", "The gradients are those of the magnetic state, whose order, uneven filling of the orbitals or slight distortion can give a site a gradient or an asymmetry that the structure's symmetry forbids. Where it makes a site's atoms differ, the largest is given. An NQR line leaves out the hyperfine field of that order, which would split it.", "The remaining notes are on the crystal's structure and ground state.", "In our tests on oxides of divalent Mn or Ni, the gap in r²SCAN with a U was mostly too narrow, by up to 1.8 eV.", "r²SCAN+U can choose the wrong magnetic order, or give one to a crystal that really has none."], "structure": {"cell": {"a": 4.929, "c": 13.74}, "sites": [["Ni", "6c", 0, 0, 0.1448], ["Ge", "6c", 0, 0, 0.3468], ["O", "18f", 0.0185, 0.3735, 0.9231]], "relaxed_in": "r²SCAN+U (U = 2.4 eV on Ni)", "starting_structure": "a calculated one from the Alexandria database"}, "values": {"sites": {"Ni": {"Vzz_1e21_V_per_m2": 0.24, "asymmetry": 0.0, "isotope": "61Ni", "quadrupole_coupling_size_MHz": 0.93, "highest_NQR_line_MHz": 0.465}, "Ge": {"Vzz_1e21_V_per_m2": 2.25, "asymmetry": 0.0, "isotope": "73Ge", "quadrupole_coupling_size_MHz": 10.7, "highest_NQR_line_MHz": 1.78}, "O": {"Vzz_1e21_V_per_m2": -7.36, "asymmetry": 0.51, "Vzz_axis": "at 90° to its shortest bond (to Ge)", "isotope": "17O", "quadrupole_coupling_size_MHz": 4.56, "highest_NQR_line_MHz": 1.31}}}, "ground_state": {"method": "r²SCAN+U", "program": "our DFT code", "energy_above_hull_meV_per_atom": 25, "magnetic_order": "antiferromagnetic"}, "notes_on_the_results": {"notes": ["By Löwdin's projections, O's p orbital along the axis of Vzz holds 1.83 electrons, and the two across it 1.64 each on average. These counts move charge from anions to cations, so they compare only between sites with like neighbours, and to about 0.03 electron. So small an imbalance says little about the gradient."]}, "run_times": {"this_property": ["Our DFT code, r²SCAN+U single point with electric field gradients (20 atoms, 256 k-points, spin-polarised): 25 s on 16 vCPUs (AMD EPYC).", "Our DFT code, r²SCAN+U single point (20 atoms, 256 k-points, spin-polarised): 12 s on 16 vCPUs (AMD EPYC).", "Together these used 9.9 vCPU-minutes."]}}